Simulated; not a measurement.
{"formula": "C8H15ClN4O3", "space_group": "P-1", "property": "Bader charges", "method": {"name": "r²SCAN+rVV10, with Bader's analysis of the density", "program": "our DFT code", "known_error": "In our tests on over 100 crystals, our DFT code's and VASP's mean charges of an element differed by 0.01 e in the median, and by about 0.3 e at most, in perchlorates, where our DFT code's match a calculation with all the electrons."}, "notes": ["Sites are numbered by element in the order of the structure's list, and are given only where an element's atoms differ by 0.05 e or more.", "A Bader charge is not an oxidation state: in a salt it's usually smaller, and in an alloy it also counts how the atoms share the space.", "Our own script averages the atoms' charges, and gives any maximum of the density on a bond between two like atoms of a non-metal or metalloid to those atoms.", "The remaining notes are on the crystal's structure and ground state.", "In a crystal of molecules, the gap in r²SCAN+rVV10 was typically 35 to 45% narrower than by G₀W₀ in our tests."], "values": {"mean_charges_e": {"C": 0.46, "H": 0.34, "O": -1.27, "N": -1.07, "Cl": -0.76}, "charges_of_unlike_sites_e": {"C1": -0.05, "C2": 0.68, "C3": 0.5, "C4": 0.04, "C5": -0.01, "C6": 0.49, "C7": 2.01, "C8": 0.03, "H1": 0.06, "H2": 0.03, "H3": 0.63, "H4": 0.13, "H5": 0.64, "H6": 0.51, "H7": 0.55, "H8": 0.07, "H9": 0.6, "H10": 0.14, "H11": 0.17, "H12": 0.6, "H13": 0.09, "H14": 0.47, "H15": 0.48, "N1": -0.84, "N2": -1.37, "N3": -0.77, "N4": -1.32}, "mean_basin_volumes_Å3": {"C": 8.9, "H": 4.0, "O": 17.9, "N": 13.5, "Cl": 33.7}}, "structure": {"cell": {"a": 6.334, "b": 8.875, "c": 11.027, "alpha": 114.14, "beta": 93.74, "gamma": 100.01}, "sites": [["C", "2i", 0.1387, 0.2047, 0.477], ["C", "2i", 0.2069, 0.3924, 0.555], ["C", "2i", 0.2108, 0.3824, 0.7784], ["C", "2i", 0.2301, 0.4747, 0.7024], ["C", "2i", 0.2731, 0.6517, 0.7731], ["C", "2i", 0.2738, 0.63, 0.9819], ["C", "2i", 0.2729, 0.5438, 0.3061], ["C", "2i", 0.2951, 0.7285, 0.9117], ["H", "2i", -0.0012, 0.1719, 0.4001], ["H", "2i", 0.0924, 0.1409, 0.5399], ["H", "2i", 0.0739, 0.0039, 0.1305], ["H", "2i", 0.1829, 0.2461, 0.7371], ["H", "2i", 0.2005, 0.1564, 0.0214], ["H", "2i", 0.2017, 0.3066, 0.3015], ["H", "2i", 0.2165, 0.3852, 0.9632], ["H", "2i", 0.2692, 0.1527, 0.4256], ["H", "2i", 0.2625, 0.1061, 0.8753], ["H", "2i", 0.2901, 0.7284, 0.7177], ["H", "2i", 0.2894, 0.6776, 0.09], ["H", "2i", 0.3186, 0.0623, 0.1948], ["H", "2i", 0.3272, 0.8649, 0.9664], ["H", "2i", 0.338, 0.7499, 0.4898], ["H", "2i", 0.376, 0.7931, 0.3512], ["O", "2i", 0.159, 0.1561, 0.9338], ["O", "2i", 0.2016, 0.0985, 0.1584], ["O", "2i", 0.2615, 0.4855, 0.1826], ["N", "2i", 0.2315, 0.4333, 0.3657], ["N", "2i", 0.2328, 0.4616, 0.9129], ["N", "2i", 0.2483, 0.4954, 0.4997], ["N", "2i", 0.3185, 0.7096, 0.3889], ["Cl", "2i", 0.4406, 0.0145, 0.7155]], "relaxed_in": "r²SCAN+rVV10", "starting_structure": "a measured one from the Crystallography Open Database"}, "ground_state": {"method": "r²SCAN+rVV10", "program": "our DFT code", "energy_above_hull_meV_per_atom": 162, "magnetic_order": "none"}, "notes_on_the_results": {"notes": ["The remaining notes are on the crystal's structure and ground state.", "Its volume ends 7% smaller than in the measured structure from which it began. The calculation leaves out thermal and zero-point expansion."]}, "run_times": {"this_property": ["Our DFT code, r²SCAN+rVV10 single point with Bader charges (62 atoms, 72 k-points): 25 s on 16 vCPUs (AMD EPYC)."]}}